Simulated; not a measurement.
{"formula": "Cu3Au", "space_group": "Pm-3m", "property": "the elastic constants, and the bulk, shear and Young's moduli", "method": {"name": "small strains, starting from the crystal as relaxed in OFR2", "program": "VASP 6.6.1", "run_in": "OFR2", "as_run": ["VASP strained the relaxed crystal, in OFR2."], "in_general": "The cell is strained slightly along each independent direction, its atoms are relaxed, and the elastic constants are read from the stresses, in the ground state's own method and magnetic order. The moduli are Hill's means for a dense polycrystal at 0 K. They say how a perfect crystal gives at first, and nothing of when it yields or breaks. Our DFT code, VASP or ABINIT gives the forces and stresses, and our own scripts fit the constants to them. Outside our DFT code they also relax the atoms, and they correct VASP's stress for its cutoff."}, "notes": ["VASP strained the relaxed crystal, in OFR2."], "values": {"bulk_modulus_in_GPa": 164, "shear_modulus_in_GPa": 53, "Young's_modulus_in_GPa": 143}, "structure": {"cell": {"a": 3.715}, "sites": [["Cu", "3c", 0, 0.5, 0.5], ["Au", "1a", 0, 0, 0]], "relaxed_in": "OFR2", "starting_structure": "a measured one from the Crystallography Open Database"}, "notes_on_the_results": {"notes": ["Elastic constants in GPa (atoms relaxed under strains of about 2%): C₁₁ = 205, C₁₂ = 144, C₄₄ = 76.0.", "A polycrystal, by Hill's mean: bulk modulus 164 GPa, shear modulus 52.8 GPa, Young's modulus 143 GPa, Poisson's ratio 0.35."]}, "run_times": {"this_calculation": ["The learned potential PET-OMat, finite-difference Hessian to precondition DFT's relaxation, 2 runs (4 atoms): 1 s each on 4 vCPUs (Intel Xeon).", "VASP, OFR2 relaxation in a fixed cell for the elastic constants, 2 runs (4 atoms, 20×20×20 k-mesh, 1 step): 3.9 to 4.6 min each on 32 vCPUs.", "Together these used 4.5 vCPU-hours."]}}